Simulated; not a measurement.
{"formula": "SrTiN2", "space_group": "P4/nmm", "property": "orbital make-up of the electronic states", "method": {"name": "r²SCAN, with Löwdin's projections of the states", "program": "our DFT code", "known_error": "In our tests on 61 crystals, our DFT code and VASP agreed within 0.05 eV on a centre and 1 point on a share nine times in ten, but another choice of orbitals often changes a share by 10 to 60% of itself, and typically moves a centre by 0.1 eV, or by 0.3 for an early metal's d and 0.7 for a metal's p."}, "notes": ["Our DFT code projects the states on free atoms' orbitals, made orthogonal by Löwdin's method, and our own script averages over energy, so counts and shares are approximate.", "A shell's centre is the mean energy of the middle 80% of its filled states, over all its element's atoms, and its marks are the means around their 10% and 90% points. Its count includes its share of the bonds, so a formally empty shell has one too.", "What a shell has below the lowest energy that is counted, as in the 2s bands of N, O and F, is left out, so its count can be short.", "Energies are from the valence-band top, and states are counted down to −12 eV. A shell may have gaps between its marks, so its centre is a mean and needn't be a level. Weight in a distant band can pull a mark far out, and the centre too.", "The shares of the highest filled and the lowest empty state are means over any states that are degenerate with them. Those within 0.3 eV can differ, since a flatter band nearby can outweigh that state.", "The rest of the states lies in shells that aren't named, such as most elements' outer s, or in no orbital, as between the atoms. Most metals' empty p shells aren't projected on, so their neighbours' counts and shares take in part of that weight.", "The empty d shell of Sr is projected on for the shares, and not for the counts.", "The d shell of Sr is wide enough to take in part of the neighbours' states, so its weight in the filled states can be too high.", "The remaining notes are on the crystal's structure and ground state.", "The gap in r²SCAN is typically 20 to 30% too narrow, by our tests."], "structure": {"origin_choice": 2, "cell": {"a": 3.879, "c": 7.706}, "sites": [["Sr", "2c", 0.25, 0.25, 0.3382], ["Ti", "2c", 0.25, 0.25, 0.9132], ["N", "2a", 0.75, 0.25, 0], ["N", "2c", 0.25, 0.25, 0.6765]], "relaxed_in": "r²SCAN", "starting_structure": "a calculated one from the Materials Project"}, "values": {"filled_shells": {"Ti 3d": {"electrons_per_atom": 2.3, "centre_eV": -2.6, "lower_mark_eV": -4.1, "upper_mark_eV": -1.2}, "N 2p": {"electrons_per_atom": 4.4, "centre_eV": -2.05, "lower_mark_eV": -3.9, "upper_mark_eV": -0.7}}, "shares_within_0.3_eV_of_the_valence_band_top_percent": {"N 2p": 90, "Ti 3d": 3, "Sr 4d": 3, "the rest": 3}, "shares_within_0.3_eV_of_the_conduction_band_bottom_percent": {"Ti 3d": 91, "N 2p": 7, "Sr 4d": 1, "the rest": 1}, "shares_of_the_highest_filled_state_percent": {"N 2p": 96, "the rest": 3}, "shares_of_the_lowest_empty_state_percent": {"Ti 3d": 98, "Sr 4d": 1, "the rest": 1}}, "ground_state": {"method": "r²SCAN", "program": "our DFT code", "energy_above_hull_meV_per_atom": 0, "magnetic_order": "none"}, "run_times": {"this_property": ["Our DFT code, r²SCAN single point with density of states, 2 runs (8 atoms, 196 k-points, 1,568-point k-mesh for the density of states): 17 to 23 s each on 4 vCPUs.", "Of these, the runs added for the analysis of the shells used 68 vCPU-seconds.", "Of these, the runs added for the analysis of the band edges used 92 vCPU-seconds."]}}